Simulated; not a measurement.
{"formula": "Y2GeMoO8", "space_group": "I-4", "property": "band gap under pressure", "method": {"name": "r²SCAN, from cells of slightly less and more volume with the shape and atoms relaxed, at 0 K", "program": "dft", "known_error": "In our tests of r²SCAN on nine mostly stiff crystals without moments, the gap's dE/d ln V was on average 1.0 eV from the measured one and its dE/dP 7 meV per GPa, though a soft crystal's error per GPa can be many times that."}, "notes": ["The remaining notes are on the crystal's structure and ground state.", "The gap in r²SCAN is typically 20 to 30% too narrow, by our tests."], "structure": {"cell": {"a": 5.093, "c": 11.037}, "sites": [["Y", "2a", 0, 0, 0], ["Y", "2c", 0, 0.5, 0.25], ["Ge", "2b", 0, 0, 0.5], ["Mo", "2d", 0, 0.5, 0.75], ["O", "8g", 0.1559, 0.2418, 0.8318], ["O", "8g", 0.1671, 0.7575, 0.4134]], "relaxed_in": "r²SCAN", "starting_structure": "a guess, made by putting other elements into another crystal's structure, and relaxing or resizing it with learned potentials"}, "values": {"gap_slope_with_pressure_meV_per_GPa": 11.6, "gap_slope_with_log_volume_eV": -1.79, "least_direct_gap_slope_with_log_volume_eV": -2.51, "hydrostatic_bulk_modulus_GPa": 154}, "ground_state": {"method": "r²SCAN", "program": "dft", "energy_above_hull_meV_per_atom": 0, "band_gap_eV": 2.8, "magnetic_order": "none"}, "notes_on_the_results": {"notes": ["With 2% less and more volume (steps of 0.02 in ln V), and the shape and atoms relaxed, the pressure changes by +3.21 and −2.94 GPa, which is a bulk modulus of 154 GPa. Each 1% of volume changes a by 0.29% and c by 0.43%.", "The r²SCAN gap changes by +35 meV when squeezed and by −36 meV when stretched, so dE/d ln V is −1.79 eV and dE/dP is 11.6 meV per GPa.", "The least direct gap changes by +50 meV when squeezed and by −50 meV when stretched, so its dE/d ln V is −2.51 eV and its dE/dP is 16.3 meV per GPa."]}, "run_times": {"this_property": ["r²SCAN relaxation in a fixed cell, 5 runs (12 atoms, 256 k-points): from 9 s (2 steps) to 19 s (3 steps) on 16 vCPUs (AMD EPYC), summing to 63 s.", "r²SCAN single point with band energies, 3 runs (12 atoms, 75 k-points, bands at 26 k-points): 12 s each on 4 vCPUs (AMD EPYC), summing to 36 s.", "Together these used 19 vCPU-minutes."]}}